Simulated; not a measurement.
{"formula": "HgGeSe", "space_group": "P3m1", "property": "lattice thermal conductivity", "of": {"temperature_K": 600}, "method": {"name": "the phonons' Boltzmann equation by relaxation times, with three-phonon and isotope scattering, and wave-like tunnelling between branches, on forces from r²SCAN+rVV10", "program": "The DFT code and phono3py 4.13, with our own scripts for the force constants", "known_error": "In our tests near 300 K, some in PBEsol, crystals that were too anharmonic for this method or had imaginary modes came out at 0.3 to 4 times the measured value."}, "notes": ["The crystal is taken as perfectly ordered, and any mixing of its elements on one kind of site, as in a solid solution, would usually lower the conductivity, and greatly if their masses differ widely.", "Wavevectors q are in the reciprocal axes of the conventional cell.", "The values leave out spin–orbit coupling.", "The remaining notes are on the crystal's structure and ground state.", "With spin–orbit coupling a gap in r²SCAN+rVV10 is usually too narrow, so it needn't be nearer the real one than the gap without."], "caution": "Some of these results are doubtful; see the notes after them.", "structure": {"cell": {"a": 3.623, "c": 7.21}, "sites": [["Hg", "1a", 0, 0, 0], ["Ge", "1b", "1/3", "2/3", 0.3781], ["Se", "1c", "2/3", "1/3", 0.5767]], "relaxed_in": "r²SCAN+rVV10", "starting_structure": "a calculated one from the Alexandria database"}, "values": {"conductivity_W_per_m_K": null}, "ground_state": {"method": "r²SCAN+rVV10", "program": "dft", "energy_above_hull_meV_per_atom": 97, "magnetic_order": "none"}, "notes_on_the_results": {"notes": ["The conductivity isn't settled, since the fitted force constants give imaginary phonons, among them one of 18i cm⁻¹ at q = (0, 1/3, 1/3) (in the Brillouin zone of P3m1), with 72% of its kinetic energy on Hg, 15% on Se and 13% on Ge, so the crystal may be unstable at 0 K in this method, though the error from the fit or the k-points can be as large in a soft mode.", "With the imaginary modes simply left out, phono3py gives 0.44 W/(m K) at 600 K, as a mean over directions, with principal values from 0.29 to 0.52. That is by relaxation times and tunnelling, and without four-phonon scattering. It may be far off, and counts as no value. In our test in DFT, five real crystals with modes of up to 110i cm⁻¹ came out at 0.3 to 1.9 times their measured conductivities.", "Its harmonic spectrum, by frozen waves, leaves it unsettled whether any mode is imaginary. The lowest came out at 18i cm⁻¹ at q = (0, 1/4, 1/4).", "The remaining notes are on the crystal's structure and ground state.", "Another structure of this formula, one from Alexandria in space group P2_1/m, lies 25 meV per atom below the crystal.", "In r²SCAN+rVV10, a gap as narrow as this crystal's is often half the real one, or less."]}, "run_times": {"this_property": ["Drawing of randomly displaced supercells: 1 s on 4 vCPUs (AMD EPYC).", "r²SCAN+rVV10 single point, 132 runs: from 9 s (21 atoms, 24 k-points) to 51 s (30 atoms, 72 k-points) on 16 vCPUs, summing to 41 min.", "phono3py, harmonic phonons, after a fit of force constants to given forces (3 atoms, 5,819 q-points): 10 s on 16 vCPUs (AMD EPYC).", "phono3py, phonon Boltzmann transport by relaxation times with three-phonon scattering, after a fit of force constants to given forces (3 atoms, 5,819 q-points): 7.3 min on 16 vCPUs (AMD EPYC).", "Together these used 13 vCPU-hours."]}}